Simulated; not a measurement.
{"material": "amorphous Zn₅₃Hf₁₇Sn₁₆In₁₄ oxide", "nominal_atomic_percent": {"Hf": 7.08, "In": 5.83, "O": 58.33, "Sn": 6.67, "Zn": 22.08}, "how_its_cells_were_made": "The learned potential PET-MAD-S 1.6 cooled 6 melts of about 101 atoms (starting temperature 2700 to 2900 K) at 59 to 63 K/ps, with its pressure corrected to DFT's, to 45% of their starting temperature, and then to 300 K in a few ps. VASP, in r²SCAN+rVV10 without spin, then relaxed each glass's atoms and volume at 0 K. Springs kept the hot anions from pairing. So fast a quench leaves more disorder than a real glass has, and the composition may really crystallise or unmix.", "cell": "Number 4 of 6. One cell's values scatter about the glass's.", "atoms_in_the_cell": {"Hf": 7, "In": 6, "O": 60, "Sn": 7, "Zn": 23}, "structure": {"method": "A learned potential's quench, last relaxed in r²SCAN+rVV10 by our DFT code.", "cubic_cell_side_angstrom": 10.696, "positions_angstrom": {"Hf": [[4.93, 1.02, 10.11], [0.52, 1.01, 4.52], [8.93, 6.42, 6.35], [0.62, 8.81, 2.49], [7.96, 6.74, 2.8], [4.6, 5.32, 2.87], [7.85, 1.03, 9.25]], "In": [[3.4, 4.05, 8.13], [8.78, 8.79, 10.59], [10.59, 5.7, 1.03], [1.65, 9.99, 10.36], [8.96, 2.53, 6.34], [5.42, 8.58, 5.15]], "O": [[4.74, 0.68, 1.4], [0.67, 0.46, 8.97], [1.12, 8.69, 6.86], [3.89, 2.67, 9.64], [5.65, 4.07, 3.98], [5.21, 1.5, 4.58], [10.26, 6.05, 7.92], [10.24, 2.03, 2.94], [10.39, 9.78, 0.79], [7.74, 6.12, 4.69], [9.75, 7.55, 2.68], [6.46, 2.46, 9.7], [1.36, 0.72, 6.33], [0.84, 4.55, 2.54], [3.4, 10.66, 9.24], [2.31, 5.54, 7.05], [5.62, 8.1, 9.45], [8.7, 9.84, 8.74], [9.34, 8.35, 5.73], [5.33, 4.78, 7.05], [10.64, 5.82, 5.28], [5.92, 0.12, 8.46], [1.44, 2.03, 0.46], [6.88, 0.0, 0.14], [4.17, 4.1, 1.38], [7.03, 1.97, 7.1], [3.84, 2.25, 6.82], [2.34, 1.82, 3.63], [6.83, 5.17, 9.54], [9.3, 2.15, 8.34], [9.48, 0.48, 5.81], [6.81, 9.98, 6.06], [0.09, 3.06, 5.38], [1.7, 7.46, 3.73], [4.69, 9.57, 3.29], [9.79, 4.09, 10.39], [4.62, 7.51, 6.93], [1.16, 7.4, 0.99], [1.66, 5.03, 10.46], [1.65, 10.0, 4.03], [3.18, 4.66, 4.39], [4.18, 9.99, 6.37], [8.19, 4.53, 6.96], [4.52, 6.95, 4.2], [1.37, 3.14, 8.24], [8.91, 4.94, 2.29], [2.36, 8.11, 9.27], [4.01, 7.0, 1.41], [7.14, 8.56, 3.79], [2.36, 9.67, 1.58], [7.5, 0.49, 3.11], [9.06, 6.8, 10.66], [8.07, 3.12, 4.54], [9.15, 1.55, 0.12], [6.86, 2.87, 1.58], [7.21, 8.38, 1.31], [6.32, 5.88, 1.86], [4.11, 5.7, 9.41], [9.95, 10.17, 3.44], [7.41, 7.23, 7.51]], "Sn": [[2.73, 6.66, 10.62], [5.43, 0.89, 6.54], [0.09, 2.4, 9.69], [6.62, 2.36, 3.44], [6.24, 10.04, 2.01], [5.7, 6.41, 8.3], [8.4, 9.83, 4.72]], "Zn": [[2.74, 3.5, 0.29], [3.29, 0.32, 2.76], [5.84, 7.2, 0.47], [0.49, 7.8, 5.24], [6.77, 4.6, 5.47], [5.87, 4.06, 0.3], [3.57, 2.78, 4.86], [7.04, 9.1, 7.95], [1.27, 7.05, 7.93], [10.53, 10.25, 7.39], [3.76, 6.02, 5.82], [1.47, 5.52, 4.03], [2.31, 1.31, 7.9], [8.87, 5.48, 9.25], [0.67, 4.43, 6.74], [6.73, 3.66, 8.13], [4.01, 8.97, 8.3], [8.59, 3.39, 1.04], [9.82, 3.93, 3.73], [9.46, 0.64, 1.81], [3.38, 8.17, 2.88], [2.37, 9.81, 5.84], [1.28, 2.73, 2.25]]}}, "density": {"method": "The volume that VASP's r²SCAN+rVV10 gave after the learned potential's quench.", "known_error": "It was 4% from the measured density (root mean square) in 45 oxide glasses and dense films.", "g_per_cm3": 7.1}, "thermal_conductivity": {"method": "Calculated by the harmonic theory of Allen and Feldman, in r²SCAN+rVV10 without spin, by our plane-wave PAW DFT code. That relaxed the cell's atoms again at its volume, to 0.003 eV/Å, and found its force constants by perturbation theory, at 500 eV and Γ. They were interpolated to 4×4×4 wavevectors, with the long-ranged forces of the Born charges. A mode's diffusivity sums its couplings to the others by the heat flux, and we gave that sum's delta function a Gaussian's standard deviation of 0.93 meV, which is four spacings of the lower half of the modes. The modes have Bose–Einstein statistics, and the structure is frozen at every temperature. Anharmonicity, the long free paths of sound waves, any electrons' heat and a film's interfaces are left out.", "known_error": "It usually reads low, and it failed its check on films. For about 55 bulk oxide glasses at room temperature, it gave a median 0.8 of the measured value, and 0.65 to 1.1 for eight in ten. About a quarter of those were measured as diffusivities, which we multiplied by our own heat capacities. For 19 oxide and nitride films the median was 0.8 too, but that range was 0.5 to 1.6, and it predicted the changes between one laboratory's films no better than assuming none. In–Zn and In–Ga–Zn oxides read 0.45 to 0.75, and no oxide of Hf or Zr could be checked. Other temperatures are nearly unchecked, and the cold values can be much lower still, as Si₃N₄'s was at 100 K.", "cautions": ["Some of these results are doubtful; see the notes after them."], "at_300_k_w_per_m_k": 0.896, "along_x_y_and_z_at_300_k_w_per_m_k": [0.866, 0.913, 0.907], "by_temperature_w_per_m_k": {"100 K": 0.485, "150 K": 0.649, "200 K": 0.764, "250 K": 0.842, "300 K": 0.896, "400 K": 0.96, "500 K": 0.995, "600 K": 1.02}, "notes_on_the_results": {"cautions": ["In this cell, the Bragg reflections are near or over our limit for a glass, so there may be some crystalline order."]}}, "dielectric_response": {"method": "Perturbation theory in r²SCAN+rVV10 by our DFT code, on a shifted 2×2×2 mesh, with the ions' part from the harmonic modes at Γ. One soft mode can dominate that part in a cell.", "known_error": "These weren't themselves checked against measurements. In 356 oxide cells both constants were a median 2% above those of a method in VASP, whose static constant erred by about 25% against measured oxides. That one was 1.6 to 1.8 times too high for five of nine films with much La or Zr, and only 0.4 to 0.6 of the four highest measured constants, those of Nb₂O₅, SrTa₂O₆, LaLuO₃ and a bismuth borate.", "electronic_dielectric_constant": 4.38, "static_dielectric_constant": 17.6, "mean_born_charges_e": {"Hf": 4.97, "In": 3.35, "O": -2.24, "Sn": 4.02, "Zn": 2.22}}, "run_times": ["r²SCAN+rVV10 relaxation, perturbation theory with a field and Allen–Feldman sums in our DFT code (103 atoms): 666 s on 16 vCPUs (AMD EPYC)."]}